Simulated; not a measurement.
{"formula": "Tl2MgCrF6", "space_group": "I4/mmm", "property": "magnetic ground state among collinear orders", "method": {"name": "r²SCAN+U (U = 1 eV on Cr)", "program": "dft", "known_error": "On oxides and halides with a U in our tests, it told rightly whether a magnet has a net moment or is an antiferromagnet in 158 of 184, missed measured ordered moments by 0.3 μB on average, and gave an order to 10 of 11 that really have none. Its competing phases and elements may have used any of our builds. Put on one zero, their energies agreed within 0.13 meV per atom in nine of ten, but about one magnetic run in fifty ended in another state."}, "notes": ["The moments are spins alone, and a site's is that within a sphere whose radius is about 0.4 of its atom's shortest bond.", "The values with spin–orbit coupling rest on a further run, with no atom moved and the spins started along c. All the others leave it out.", "In our tests on five chlorides and bromides, the gap in r²SCAN with a U was up to 1.5 eV too narrow. We have tested no fluoride, whose gap may be several eV too narrow.", "With spin–orbit coupling a gap in r²SCAN+U is usually too narrow, so it needn't be nearer the real one than the gap without."], "caution": "Some of these results are doubtful; see the notes after them.", "values": {"magnetic_order": "ferromagnetic", "kind_of_order_is_decided_in_this_method": false, "net_moment_μB_per_formula_unit": 4.0, "magnetisation_T": 0.33, "site_moments_μB": {"Cr": 3.15}, "with_spin_orbit": {"sizes_of_spin_moments_μB": {"Cr": 3.14}, "net_spin_moment_μB_per_formula_unit": 4.0}, "without_it_on_the_same_k_points": {"sizes_of_spin_moments_μB": {"Cr": 3.15}, "net_spin_moment_μB_per_formula_unit": 4.0}, "list_of_orders": [{"order": "spins opposed in half of the Cr–Cr pairs at 5.83 Å and all at 5.96 Å", "energy_meV_per_magnetic_atom": -0.2}, {"order": "parallel spins", "energy_meV_per_magnetic_atom": 0}, {"order": "spins opposed in half of the Cr–Cr pairs at 5.83 Å and half at 5.96 Å", "energy_meV_per_magnetic_atom": 0.0}, {"order": "spins opposed in all of the Cr–Cr pairs at 5.83 Å and none at 5.96 Å", "energy_meV_per_magnetic_atom": 0.7}]}, "structure": {"cell": {"a": 5.962, "c": 8.044}, "sites": [["Tl", "4d", 0, 0.5, 0.25], ["Mg", "2a", 0, 0, 0], ["Cr", "2b", 0, 0, 0.5], ["F", "4e", 0, 0, 0.2532], ["F", "8h", 0.2378, 0.2378, 0]], "relaxed_in": "r²SCAN+U (U = 1 eV on Cr)", "starting_structure": "a calculated one from the Alexandria database"}, "ground_state": {"method": "r²SCAN+U", "program": "dft", "energy_above_hull_meV_per_atom": 51}, "notes_on_the_results": {"notes": ["By their coarse meshes of k-points, the list's energies can be several meV off.", "The lowest orders that were compared lie within 1 meV per magnetic atom of each other, so in this method the crystal would order only below about 10 K, if at all, unless other pairs of spins couple more strongly.", "The magnetic order is undecided, since the lowest states are too close to rank with confidence. One of them has opposed spins and no net moment, and the values are for another.", "No state is clearly lower than this one, of those found from four collinear starts. The list's distances and energies, per Cr, are from rougher runs with fewer k-points, on the structure relaxed from parallel spins. With the full k-points, and relaxed only where that promised a gain, the best other state lies 0.2 meV per Cr lower. That is so slight that parallel spins are shown by convention. The gap depends on the order: in r²SCAN+U and on the same k-points, another state, with opposed spins and no net moment, has a gap that is 0.28 eV wider.", "The electrons with a U may settle in several states, and this is the lowest that a search found in this cell."]}}